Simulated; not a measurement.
{"formula": "Ag2Ti4O9", "space_group": "C2/m", "property": "point defect", "of": {"defect": "Sr on Ag's site", "site": ["Ag", "4i", 0.0597, 0, 0.1585]}, "method": {"name": "HSE06 supercell at one k-point, with the atoms held where r²SCAN left them after a search in PBEsol, and corrected for its size", "program": "VASP 6.6.1, with our DFT code for the band gap and the permittivities, and pydefect 0.10.1 for the correction", "known_error": "Twenty donors' levels were 0.13 eV from measured ones on average, but the eight deeper than 0.1 eV were 0.3 off and the worst 1.2."}, "notes": ["Charges from +1 to −1 were calculated, in a supercell of 90 atoms whose images lie 10.4 Å apart. There, at one mean-value k-point, away from Γ, VASP relaxed nine defect structures with PBEsol, and then, with r²SCAN, the best at each charge that the defect held. A relaxation stops, often at its first step in the second functional, once it is predicted to gain under 4 meV more in the first or 8 meV in the second, and that gain is counted. One that runs out of steps may have up to 50 meV left. The size correction (after Kumagai and Oba) uses a static permittivity of 14 to 24 by axis. Of two sites it is on the one that is lowest at a charge of +1, by 0.48 eV in PBEsol. Its other charges were started only there, and on another site its levels may differ.", "Only the nearest neighbours are listed, so longer bonds may be left out.", "In such a compound of Ti, HSE06's gap may be too wide as well as too narrow, and the levels' depths err with it.", "The remaining notes are on the crystal's structure and ground state.", "r²SCAN puts Cu's and Ag's filled d levels too high, so such a compound's gap is typically 0.8 to 1.5 eV too narrow, and can close."], "caution": "Some of these results are doubtful; see the notes after them.", "structure": {"cell": {"a": 17.57, "b": 3.721, "c": 12.132, "beta": 110.14}, "sites": [["Ag", "4i", 0.0187, 0, 0.3801], ["Ag", "4i", 0.0597, 0, 0.1585], ["Ti", "4i", 0.2564, 0, 0.8363], ["Ti", "4i", 0.3017, 0, 0.6086], ["Ti", "4i", 0.3454, 0, 0.3821], ["Ti", "4i", 0.3853, 0, 0.1445], ["O", "4i", 0.1439, 0, 0.8436], ["O", "4i", 0.1873, 0, 0.6332], ["O", "4i", 0.229, 0, 0.4209], ["O", "4i", 0.2709, 0, 0.2057], ["O", "4i", 0.3188, 0, 0.9817], ["O", "4i", 0.3437, 0, 0.7665], ["O", "4i", 0.3881, 0, 0.5509], ["O", "4i", 0.4306, 0, 0.3354], ["O", "4i", 0.4813, 0, 0.1366]], "relaxed_in": "r²SCAN", "starting_structure": "a calculated one from the Materials Cloud three-dimensional crystals database, as copied in the data set Massive Atomic Diversity"}, "values": {"host_band_gap_eV": 3.17, "stable_charges": [1, 0], "further_charges_may_be_stable": true, "transition_levels": [{"charges": "+1/0", "above_valence_band_eV": 2.67, "below_conduction_band_eV": 0.51}]}, "ground_state": {"method": "r²SCAN", "program": "our DFT code", "energy_above_hull_meV_per_atom": 20, "magnetic_order": "none"}, "notes_on_the_results": {"notes": ["VASP then ran HSE06 on two of the defect's structures and on the perfect cell, with the atoms held. Those are the states that were stable in r²SCAN or might become so, and the hybrid hasn't tested any other charge. The valence-band top is the perfect cell's highest level, moved by r²SCAN's step from its k-point to the true top, and the gap of 3.2 eV is HSE06's by our DFT code.", "As the Fermi level rises through the gap, the defect's charge goes from +1 to 0. (+1/0) lies 2.67 eV above the valence-band top and 0.51 eV below the conduction-band bottom. No negative state was found to be stable in the gap (but no starting structure put a second electron into the first one's distortion).", "Counting from the valence-band top, the study from r²SCAN's energies, in the same gap, has (+1/0) at 2.75 eV. That study's energy at a charge of 0 isn't plain r²SCAN's, whose self-interaction tends to spread a carrier. The trapped electron's energy is taken from its orbital, as calculated in the same structure without that carrier.", "At a charge of +1, it has 8 O at 2.52 to 2.88 Å, where Ag had 4 O at 2.28 to 2.47 Å, and lies 1.0 Å off the site. At a charge of 0, with one unpaired electron and 82% of the atoms' spin on one Ti, it has 8 O at 2.52 to 2.92 Å, where Ag had 4 O at 2.28 to 2.47 Å, and lies 1.0 Å off the site.", "At a charge of 0, HSE06 leaves a force of 0.8 eV/Å, net of any in the perfect cell, on an atom, so that state might gain up to some tenths of an eV by relaxing. With self-interaction taken out, the study in r²SCAN traps an electron 0.43 eV from the conduction-band bottom, at a charge of 0. Methods can differ by half an eV or more on such a carrier, even on one structure."]}, "run_times": {"this_property": ["Our DFT code, r²SCAN single point (30 atoms, 36 k-points): 19 s on 4 vCPUs (Intel Xeon).", "Our DFT code, HSE06 single point with band energies (30 atoms, 36 k-points, bands at 2 k-points): 6.9 min on 16 vCPUs (Intel Xeon).", "Our DFT code, r²SCAN single point with band energies (30 atoms, 60 k-points, bands at 4 k-points): 11 s on 16 vCPUs (Intel Xeon).", "Our DFT code, r²SCAN DFPT Γ-point phonons, permittivity and Born charges with their ground state (30 atoms, 60 k-points, 80-point k-mesh for the field's response in a reduced basis): 2.3 h on 16 vCPUs (AMD EPYC).", "pydefect, finite-size charge corrections, 16 runs: 2 to 3 s each on 4 vCPUs, summing to 39 s.", "Its runs, timed or not, include those on the perfect crystal, and the semilocal search for the defect's structures."]}}